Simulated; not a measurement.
{"formula": "Ba2Ag2CoO2Se2", "space_group": "I4/mmm", "property": "relaxed structure and formation energy", "method": {"name": "r²SCAN", "program": "dft", "known_error": "On compounds other than oxides and halides in our tests, it missed measured formation enthalpies by 0.06 eV per atom and volumes by 1.6% on average."}, "notes": ["A learned potential took the relaxation's first steps, and DFT finished it. No distortion of lower symmetry was looked for, except any that an order of spins or orbitals brings, so the crystal may be unstable against one.", "The hull is built from a list of measured and predicted phases of these elements, in the same method. Most of those were relaxed by a learned potential and then loosely by DFT, which in a few left the potential's cell as it was.", "In our tests the cohesive energies of 22 transition metals missed by 0.4 eV per atom on average, and a compound carries its elements' errors in proportion.", "Our list of phases has no other structure of this formula, so none was compared.", "Its gap is called direct or indirect in the zone of the magnetic cell, which is twice as large as the crystal's primitive cell and folds its bands.", "r²SCAN can choose the wrong magnetic order, or give one to a crystal that really has none."], "caution": "Some of these results are doubtful; see the notes after them.", "values": {"formation_energy_eV_per_atom": -1.493, "energy_above_hull_meV_per_atom": 60, "cohesive_energy_eV_per_atom": 4.3, "band_gap_eV": 1.2, "gap_is_direct": true, "least_direct_gap_eV": 1.2, "density_g_per_cm3": 6.8, "volume_Å3_per_atom": 20.05, "magnetic_order": "antiferromagnetic", "kind_of_order_is_decided_in_this_method": true, "net_moment_μB_per_formula_unit": 0.0, "dimensions_of_bonding": 3, "is_polar": false, "nearest_neighbours_Å": {"Co–O": 2.08, "Ba–O": 2.75, "Ag–Se": 2.76}, "neighbours": {"Ag": "4 Se at 2.76 Å and 4 Ag at 2.95 Å [AgSe₄ tetrahedron, angles 98 to 116°]", "Ba": "4 O at 2.75 Å and 4 Se at 3.34 Å [BaO₄Se₄ square antiprism]", "Co": "4 O at 2.08 Å [CoO₄ square]", "O": "2 Co at 2.08 Å (180° apart) and 4 Ba at 2.75 Å", "Se": "4 Ag at 2.76 Å and 4 Ba at 3.34 Å"}, "shortest_distances_of_other_pairs_Å": {"Ba–Co": 3.45, "Ba–Ba": 3.6, "Ag–Ba": 3.98}, "lowest_mixture_of_other_formulas": [{"formula": "BaSe", "space_group": "Fm-3m", "share_of_atoms": 0.395, "formation_energy_eV_per_atom": -2.389, "structure_is_from": "the Materials Project"}, {"formula": "Co3O4", "space_group": "Fd-3m", "share_of_atoms": 0.259, "formation_energy_eV_per_atom": -1.364, "structure_is_from": "the Materials Project"}, {"formula": "Ag", "share_of_atoms": 0.222}, {"formula": "BaSeO3", "space_group": "P2_1/m", "share_of_atoms": 0.123, "formation_energy_eV_per_atom": -2.066, "structure_is_from": "the Materials Project"}], "energy_above_that_mixture_meV_per_atom": 60}, "measured": ["Measured at 298 K: a = 4.223 Å and c = 20.036 Å (Zhou et al., Inorganic Chemistry, 2014; COD 4338064). The relaxed volume is 1.0% larger. In the measured cell, the relaxed fractional coordinates put every atom within 0.03 Å of its measured place.", "Measured: band gap 1.49 eV (optical).", "Measured: volume 19.85 Å³/atom (298 K, diffraction)."], "structure": {"cell": {"a": 4.169, "c": 20.763}, "sites": [["Ag", "4d", 0, 0.5, 0.25], ["Ba", "4e", 0, 0, 0.4133], ["Co", "2a", 0, 0, 0], ["O", "4c", 0, 0.5, 0], ["Se", "4e", 0, 0, 0.1625]], "relaxed_in": "r²SCAN", "before_relaxation": {"source": "a measured one from the Crystallography Open Database", "space_group": "I4/mmm", "cell": {"a": 4.223, "c": 20.036}, "sites": [["Ag", "4d", 0, 0.5, 0.25], ["Ba", "4e", 0, 0, 0.4118], ["Co", "2a", 0, 0, 0], ["O", "4c", 0, 0.5, 0], ["Se", "4e", 0, 0, 0.1625]]}}, "notes_on_the_results": {"notes": ["The formation energy is relative to fcc Ag, bcc Ba, ferromagnetic fcc Co (lower in r²SCAN than its usual form), O₂ molecules and trigonal Se.", "The relaxed crystal is itself among the listed phases, one from the Materials Project, and the Materials Project or the COD lists a sample in its space group.", "In its magnetic order, a distortion strains the crystal by up to 0.6%, which is averaged out in the structure that is given.", "Without a U, the gap in r²SCAN of a compound with moments on an open d shell can be several times too narrow."]}, "run_times": {"relaxation_and_ground_state": ["r²SCAN single point, 4 runs (9 atoms): from 14 s (256 k-points, light settings) to 3.8 min (392 k-points, spin-polarised, light settings) on 4 vCPUs, summing to 8.2 min.", "r²SCAN single point, 10 runs (spin-polarised): from 11 s (18 atoms, 128 k-points, light settings) to 2.2 min (18 atoms, 128 k-points) on 16 vCPUs, summing to 10 min.", "r²SCAN relaxation, 5 runs (spin-polarised): from 42 s (9 atoms, 243 k-points, 7 steps) to 7.4 min (18 atoms, 32 k-points, 8 steps) on 16 vCPUs (AMD EPYC), summing to 14 min.", "r²SCAN single point with band energies, 2 runs (18 atoms, 120 k-points, spin-polarised): 37 s (bands at 49 k-points) and 41 s (bands at 4 k-points) on 16 vCPUs (AMD EPYC).", "Together these used 7.4 vCPU-hours."]}}